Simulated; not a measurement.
{"formula": "BiTeO4", "space_group": "C2", "property": "point defect", "of": {"defect": "N on O's site", "site": ["O", "4c", 0.0989, 0.3019, 0.3584]}, "method": {"name": "HSE06 supercell at one k-point, with the atoms held where r²SCAN left them after a search in PBEsol, and corrected for its size", "program": "VASP 6.6.1, with our DFT code for the band gap and the permittivities, and pydefect 0.10.1 for the correction", "known_error": "Only two deep acceptors' levels were checked, which were 0.06 and 0.13 eV deeper than measured."}, "notes": ["Each charge's spin was chosen at a k-point that splits degenerate levels, and in PBEsol unless another came close there, so a higher one may be the true one. Only the nearest neighbours are listed, so longer bonds may be left out.", "In such a compound of Bi, HSE06's gap may be too wide as well as too narrow, and the levels' depths err with it.", "The remaining notes are on the crystal's structure and ground state.", "With spin–orbit coupling a gap in r²SCAN is usually too narrow, so it needn't be nearer the real one than the gap without."], "caution": "Some of these results are doubtful; see the notes after them.", "structure": {"cell": {"a": 12.788, "b": 5.608, "c": 10.306, "beta": 114.56}, "sites": [["Bi", "2a", 0, 0, 0], ["Bi", "2b", 0, 0.0673, 0.5], ["Bi", "4c", 0.2251, 0.5085, 0.0986], ["Te", "4c", -0.0006, 0.552, 0.2493], ["Te", "4c", 0.2328, 0.6301, 0.6354], ["O", "4c", 0.0685, 0.767, 0.4058], ["O", "4c", 0.0784, 0.331, 0.9065], ["O", "4c", 0.1003, 0.6675, 0.1662], ["O", "4c", 0.0989, 0.3019, 0.3584], ["O", "4c", 0.1033, 0.7924, 0.874], ["O", "4c", 0.111, 0.4527, 0.6699], ["O", "4c", 0.1833, 0.9416, 0.6541], ["O", "4c", 0.1849, 0.148, 0.1585]], "relaxed_in": "r²SCAN", "starting_structure": "a calculated one from the Alexandria database"}, "values": {"host_band_gap_eV": 3.74, "stable_charges": [1, 0, -1], "transition_levels": [{"charges": "+1/0", "above_valence_band_eV": 1.06, "below_conduction_band_eV": 2.69}, {"charges": "0/-1", "above_valence_band_eV": 1.3, "below_conduction_band_eV": 2.45}]}, "ground_state": {"method": "r²SCAN", "program": "our DFT code", "energy_above_hull_meV_per_atom": 0, "magnetic_order": "none"}, "notes_on_the_results": {"notes": ["Charges from +1 to −1 were calculated, in a supercell of 72 atoms whose images lie 10.3 Å apart. There, at one mean-value k-point, away from Γ, VASP relaxed 13 defect structures with PBEsol, and then, with r²SCAN, the best at each charge that the defect held. A relaxation stops, often at its first step in the second functional, once it is predicted to gain under 4 meV more in the first or 8 meV in the second, and that gain is counted. One that runs out of steps may have up to 50 meV left. The size correction (after Kumagai and Oba) uses a static permittivity of 24 to 67 by axis. Of three sites it is on the one that is lowest at a charge of −1, by 0.28 and 0.32 eV in PBEsol. Its other charges were started only there, and on another site its levels may differ. Of the eight sites that O has, only three were calculated.", "VASP then ran HSE06 on three of the defect's structures and on the perfect cell, with the atoms held. Those are the states that were stable in r²SCAN or might become so, and the hybrid hasn't tested any other charge. The valence-band top is the perfect cell's highest level, moved by r²SCAN's step from its k-point to the true top, and the gap of 3.7 eV is HSE06's by our DFT code. These values leave out spin–orbit coupling, which narrows the ground state's gap by 0.18 eV.", "As the Fermi level rises through the gap, the defect's charge goes from +1 to 0, then −1. (+1/0) lies 1.06 eV above the valence-band top and 2.69 eV below the conduction-band bottom. (0/−1) lies 1.30 eV above the valence-band top and 2.45 eV below the conduction-band bottom.", "Counting from the valence-band top, the study from r²SCAN's energies, in the same gap, has (+1/0) at 1.06 eV; (0/−1) at 1.31 eV.", "At a charge of −1, it has 2 Te at 2.00 Å and 1 Bi at 2.42 Å, where O had 1 Te at 1.91 Å. At a charge of 0, with one unpaired electron and 80% of the atoms' spin on one N, it has 2 Te at 2.03 to 2.34 Å, where O had 2 Te at 1.91 to 2.33 Å. At a charge of +1, with two unpaired electrons and 79% of the atoms' spin on one N, it has 1 Te at 2.08 Å, where O had 1 Te at 1.91 Å.", "Another form of this crystal is 4 meV per atom lower, so this one may be unstable to a distortion that this supercell can't hold.", "The remaining notes are on the crystal's structure and ground state.", "Without spin–orbit coupling, a wide gap in r²SCAN of an oxide of Bi is typically within about 10% of the measured edge of absorption."]}, "run_times": {"this_property": ["Our DFT code, r²SCAN single point (24 atoms, 30 k-points): 22 s on 4 vCPUs (AMD EPYC).", "Our DFT code, HSE06 single point with band energies (24 atoms, 30 k-points, bands at 4 k-points): 3.7 min on 16 vCPUs (AMD EPYC).", "Our DFT code, r²SCAN single point with band energies (24 atoms, 60 k-points, bands at 4 k-points): 12 s on 16 vCPUs (AMD EPYC).", "Our DFT code, r²SCAN DFPT Γ-point phonons, permittivity and Born charges with their ground state (24 atoms, 30 k-points, further k-points of its own for the field's response): 97 s on 16 vCPUs (AMD EPYC).", "pydefect, finite-size charge corrections, 14 runs: 2 to 5 s each on 4 vCPUs, summing to 35 s.", "Its runs, timed or not, include those on the perfect crystal, and the semilocal search for the defect's structures."]}}